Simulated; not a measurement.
{"formula": "CaZn2Sn2", "space_group": "P4/nmm", "property": "optical response and colour of a metal", "method": {"name": "r²SCAN", "program": "dft", "known_error": "In our tests on 21 metals, its reflectance near 633 nm missed the measured one by 4 percentage points in the median, but by 19 to 28 in copper, TiN and AuAl₂, and in an earlier test by 38 in VN."}, "notes": ["The spectrum is that of independent particles, without local fields or spin–orbit coupling. The free electrons' damping isn't calculated, but taken as 0.1 eV. The transitions between bands are smeared by 0.1 eV, and their lifetimes, which would smooth peaks and dips, are left out.", "A reflectance is a flat surface's at normal incidence, and the colour is that of its mirror reflection in daylight. They and ε are means over polarisations. The film is free-standing and has that mean ε, and the sunlight is AM1.5G. The sphere is far smaller than the wavelength, and a value for a range is a mean over photon energy.", "The lowest plasmon is taken as the first energy at which ε₁ rises through zero with an ε₂ under 2, or under 5 if that zero is sharp. The strongest peak of energy loss can lie far higher. Over 8 eV ε₁ often grazes zero, so the plasmon can be many eV wide, and another zero could have counted. Its energy hasn't been tested against measurement.", "The remaining notes are on the crystal's structure and ground state.", "r²SCAN puts grey tin, the reference for Sn, about 0.1 eV per atom too far below white tin, the metal (against the real difference in Mehl et al., arXiv:2010.07168). So a metal's formation energy can be about 0.1 eV too high for each Sn atom, as our fit to measured intermetallics also finds, with a wide scatter. That changes its energy above the hull only where elemental Sn is a competing phase."], "values": {"unscreened_plasma_energy_of_free_electrons_eV": 4.73, "least_unscreened_plasma_energy_over_polarisations_eV": 1.55, "polarisation_of_plasmon_and_onset": "across c", "lowest_plasmon_eV": 12.43, "interband_onset_eV": null, "reflectance_percent": {"450 nm": 61, "550 nm": 59, "633 nm": 54, "650 nm": 53}, "permittivity_at_633_nm": {"ε1": 11, "ε2": 27}, "interband_ε2": {"0.5 eV": 36, "0.75 eV": 15, "1 eV": 11, "1.25 eV": 8.6, "1.5 eV": 16, "2 eV": 28, "3 eV": 23, "5 eV": 4.9}, "colour_CIELAB": {"L*": 81, "a*": 0, "b*": -2, "C*": 2}, "sunlight_absorbed_by_an_opaque_piece_percent": 41, "daylight_through_a_10_nm_film_percent": 15, "width_of_hyperbolic_range_eV": 0.64, "absorption_of_a_small_sphere_in_water_um2_per_um3": {"400 to 700 nm": 9.5, "700 to 1350 nm": 5.5}, "mean_interband_ε2_from_800_to_2500_nm": 14}, "structure": {"origin_choice": 2, "cell": {"a": 4.543, "c": 11.314}, "sites": [["Ca", "2c", 0.25, 0.25, 0.2415], ["Zn", "2a", 0.75, 0.25, 0], ["Zn", "2c", 0.25, 0.25, 0.6389], ["Sn", "2b", 0.75, 0.25, 0.5], ["Sn", "2c", 0.25, 0.25, 0.8654]], "relaxed_in": "r²SCAN", "starting_structure": "a calculated one from the Alexandria database"}, "ground_state": {"method": "r²SCAN", "program": "dft", "energy_above_hull_meV_per_atom": 60, "magnetic_order": "none"}, "notes_on_the_results": {"notes": ["The free electrons' plasma energy is 4.73 eV (5.7 across c and 1.5 along c). The plasmon is given for light polarised across c, where the crystal conducts best. That polarisation's ε₁ first rises through zero at 1.37 eV, but with an ε₂ of 12 that is too damped to count as a plasmon. The lowest zero that is sharp, or has little loss, is the plasmon at 12.43 eV.", "Up to 8 eV, the mean ε₂ of the transitions between bands has a local peak of 31 at 2.1 eV. For light polarised across c, the ε₂ of the transitions between bands is already over 1 at 0.3 eV, the lowest energy that is looked at, so no onset is given. A clear window, in which it stays under 1 just above the plasmon, is looked for only where the plasmon lies under 5 eV.", "At 633 nm, depending on the polarisation, it reflects 51% across c and 59% along c, a contrast of 8 points.", "Between 0.5 and 5 eV, a small sphere of it in water absorbs with its most prominent peak at 1.31 eV, where its cross-section for each volume is 8.8 μm² per μm³ and ε is −3.3 + 11i for the polarisation that absorbs most. By 5 eV that cross-section has risen further, to 91. The sphere's plasmon needs ε₁ near −3.5 and a small ε₂.", "From 0.53 eV to 1.17 eV the crystal is hyperbolic: ε₁ is negative for one polarisation and positive for another, and in both larger in size than ε₂. The loss matters least at 1.00 eV, where ε is −24 + 14i across c and 19 + 11i along c. Its lower end is set by the positive ε₁, and just beyond it ε is 21 + 21i along c. Its upper end is set by the negative ε₁, and just beyond it ε is −11 + 11i across c."]}, "run_times": {"this_property": ["r²SCAN single point with independent-particle optics (10 atoms, 256 k-points, 128-point k-mesh for the optics, 140 bands, k·p interpolation between the k-points): 2.8 min on 4 vCPUs (Intel Xeon)."]}}